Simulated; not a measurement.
{"property": "core-level binding energies and their shifts (XPS)", "surface": "Mo(110), with half a layer of O in threefold hollows (2×1)", "species": "H2S (hydrogen sulfide), adsorbed whole. Its S is bonded to 1 Mo of the surface.", "structure_from": "r²SCAN+rVV10 in our DFT code relaxed it, after a search with a learned potential. It's the lowest structure found in which the adsorbate stays whole, but the search also met a lower product of a reaction. In that functional it lies at -0.80 eV from the clean slab and the free adsorbate.", "series": ["Core levels after adsorption of the hydrides of Si, P, S and Cl on Mo(110), with half a layer of O in threefold hollows (2×1), changing the element", "Core levels after adsorption of H2S and the thiols, RSH, on Mo(110), with half a layer of O in threefold hollows (2×1), changing the group R", "Core levels after adsorption of H2S on metals with adsorbed O, changing the metal, with its usual cover of O", "Core levels after adsorption of H2S on the metals, nitrides and oxides that meet in selective deposition, changing the surface"], "slab": "The slab was cut from the bulk crystal, with 4 atomic layers. The lowest 2 are held at the bulk's places. Here its cell has 64 Mo, 8 O, S and 2 H in all, on 1.12 nm², which makes 0.89 of the added species per nm². The pattern of O is borrowed from W(110).", "definition": "A binding energy is the energy that takes one electron out of that atom's core shell, with the other electrons relaxed and the nuclei held, as in the main line of an X-ray photoelectron spectrum (XPS). It counts from the Fermi level. For a shift from a gas, the clean face's work function is added. A shift is this line less the other, so that a positive one is a higher binding energy. Its initial-state part is the change in the depth of the shell's Kohn–Sham level without a hole, and its final-state part is the rest, which is negative where the hole is better screened. Satellites, multiplets and vibrations are left out.", "method": "Plane-wave PAW DFT in VASP 6.6.1, in r²SCAN, RPBE and PBEsol, all on that one structure, with a cutoff of 450 eV, real-space projectors, Gaussian smearing of 0.15 eV, a Γ-centred 3×3 mesh, and the Coulomb kernel cut off across the vacuum. The PAW files are Mo_sv, O, S_GW and H. Each energy is the difference of two self-consistent total energies, with and without the hole (ΔSCF). The hole is spherical and has no spin, and the rest of the core is frozen. The runs have no spin. The electron goes to the Fermi level. Our own classical correction, for a charge and its mirror image with the calculated dipole, takes out the repulsion of the hole's periodic images. Charges are Bader's, from critic2, and count the hole's own. They're only a rough guide to a shift, since a hole makes its atom's basin swell, and the border between two atoms of one element moves easily. So a species' gain of Bader electrons overstates what the hole draws from the slab, most of all where its atom is bonded to the surface. A bond here is a distance within about 0.4 Å of the sum of two covalent radii.", "scale": "The calculation gives only differences, so each functional is made to match one measured line of each element, which no shift depends on: S 2p3/2 at 170.2 eV in H2S gas (as given by Jolly, 1980); Mo 3d5/2 at 227.9 eV from the Fermi level in molybdenum (as given by the X-Ray Data Booklet).", "known_errors": "Our lab check was on faces of metals, clean and with atoms or small molecules. r²SCAN missed 19 measured shifts of the substrate's own top atoms by 0.07 eV on average, or 20% of their mean size (RPBE by 0.06 eV and PBEsol by 0.06 eV), and by 0.1 at most, and had the right sign in 15 of the 15 of 0.2 eV or more. It missed 34 binding energies by 0.20 eV on average, or 0.05% (RPBE by 0.26 eV and PBEsol by 0.27 eV), and by 0.7 at most. In a change of those from one species or surface to another it missed by 0.29 eV, or 23% of the changes' mean size. That met our own marks. On the molecules by which we chose the PAW files, r²SCAN's shifts differed on average from those of all-electron PySCF, whose whole core relaxes, by 0.29 eV for S (6%; 6 molecules; 0.05 eV in the final-state part alone) and 0.17 eV for Mo (3%; 4 molecules; 0.04 eV in the final-state part alone). In tests on Al, Cu or Ru, a line moved by 0.02 eV on average and 0.07 at most with the holes twice as far apart, at the same coverage (6 holes, in PBEsol); by 0.01 eV on average and 0.02 at most with a finer k-mesh (6 holes, in PBEsol); by 0.04 eV on average and 0.14 at most with a cutoff of 600 eV and exact projectors (6 holes, in r²SCAN). At the top of a tall species the holes' distance moved one by 0.11 eV. No thicker slab of a metal was tested. No shift of a surface species from a free molecule was checked against measurements, and such a one also has the error of the face's vacuum level. The lines are for this coverage, and include the field of the species in the other cells. In three PBEsol tests outside metals, a quarter of the coverage moved a line by 0.14 to 0.37 eV, or 14 to 27% of the species' change to the vacuum level. A line also depends on its structure: bonds 0.02 Å shorter moved one molecule's Hf 4f by 0.22 eV.", "substrate": {"about": "Its own lines are of a hole in a supercell of 64 atoms of the bulk crystal, at the slab's calculated lattice. The scales' crystals have lattices of their own, so even a pure metal's line can differ a little from the one that sets its scale.", "binding_energy_eV": {"Mo 3d5/2": {"r²SCAN": 227.9, "RPBE": 227.9, "PBEsol": 227.9}}, "clean_face's_work_function_eV": {"r²SCAN": 5.09, "RPBE": 4.9, "PBEsol": 5.16}, "work_function_with_the_species_in_r²SCAN_eV": 4.52}, "lines": [{"line": "S 2p3/2", "atom": "S1", "which_is": "S in H2S, bonded to 2 H, and to Mo of the surface", "atoms_like_it_with_itself": 1, "bond_lengths_ang": {"H": [1.35, 1.35], "surface Mo": [2.63]}, "height_over_the_clean_face's_outermost_heavy_atom_ang": 1.5, "binding_energy_eV": {"r²SCAN": 164.14, "RPBE": 164.1, "PBEsol": 164.04}, "shifts": [{"from": "free H2S's S bonded to 2 H", "eV": {"r²SCAN": -0.97, "RPBE": -1.2, "PBEsol": -1.01}, "initial-state_part_in_r²SCAN_eV": 2.31, "final-state_part_in_r²SCAN_eV": -3.28}], "in_r²SCAN": {"bader_charge_without_and_with_the_hole_e": [0.03, -0.16], "species'_gain_of_bader_electrons_with_the_hole": 0.58, "correction_for_the_hole's_images_already_included_eV": -0.02}}, {"line": "Mo 3d5/2", "atom": "Mo2", "which_is": "surface Mo bonded to O and 10 Mo, and to S of the species", "atoms_like_it_with_itself": 1, "bond_lengths_ang": {"O": [2.11], "Mo": "2.60 to 3.23", "species S": [2.63]}, "height_over_the_clean_face's_outermost_heavy_atom_ang": -1.1, "binding_energy_eV": {"r²SCAN": 228.07, "RPBE": 228.02, "PBEsol": 228.03}, "shifts": [{"from": "the substrate's own line", "eV": {"r²SCAN": 0.17, "RPBE": 0.13, "PBEsol": 0.13}, "initial-state_part_in_r²SCAN_eV": 0.32, "final-state_part_in_r²SCAN_eV": -0.15}], "in_r²SCAN": {"bader_charge_without_and_with_the_hole_e": [0.44, 0.0], "correction_for_the_hole's_images_already_included_eV": 0.0}}], "agreement_of_the_functionals": {"shifts_whose_sign_they_agree_on": 2, "shifts_whose_sign_they_disagree_on": 0, "their_mean_span": "0.14 eV, or 25% of the shifts' mean size"}, "clean_face's_top_atoms'_binding_energies_in_r²SCAN_eV": ["Mo bonded to 2 O and 10 Mo, 1.1 Å deep: 228.29", "Mo bonded to O and 10 Mo, 1.2 Å deep: 228.05", "Mo bonded to 14 Mo, 3.4 Å deep: 228.01"], "structure": {"about": "In Å, with z along the outward normal. The atoms with lines are numbered, and the rest of the species and the slab's nearest atoms follow.", "cell_ang": [[10.891, 0.0, 0.0], [-3.63, 10.268, 0.0], [0.0, 0.0, 20.0]], "atoms": ["S1 0.00 0.00 0.00", "Mo2 0.65 0.09 -2.54", "H -1.34 -0.10 0.17", "H 0.03 1.31 0.34", "O 2.19 1.01 -1.44", "O -2.45 -1.61 -1.47", "Mo -1.95 0.03 -2.62", "Mo 1.58 -2.43 -2.65", "Mo -0.13 -1.21 -4.85", "Mo -0.23 2.72 -2.69", "Mo 1.70 1.35 -4.80", "O -3.34 0.96 -1.47", "Mo 3.53 0.03 -2.60", "O 1.18 3.52 -1.48", "O 3.00 -1.60 -1.46", "Mo -1.03 1.35 -4.85", "Mo -1.03 -2.55 -2.60", "Mo 2.62 2.59 -2.61", "Mo 2.58 -1.21 -4.79"]}, "run_times": ["the ground state of a slab in VASP, in PBEsol and then RPBE and then r²SCAN (75 atoms): 3,159 s on 16 vCPUs (AMD EPYC).", "a core hole of a slab in VASP, in PBEsol and then RPBE and then r²SCAN, 2 runs (75 atoms): 2,978 to 7,331 s each on 16 vCPUs (AMD EPYC, Intel Xeon)."]}